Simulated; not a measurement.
{"formula": "Nb2V3Ni", "space_group": "R-3m", "property": "magnetic ground state among collinear orders", "method": {"name": "r²SCAN", "program": "dft", "known_error": "On metals of V to Ni other than oxides and halides in our tests, it told rightly whether a magnet has a net moment or is an antiferromagnet in 82 of 96, made strong magnets' net moments 14% too large on average, and gave moments to 13 of 22 that have no magnetic order. Its competing phases and elements may have used any of our builds. Put on one zero, their energies agreed within 0.13 meV per atom in nine of ten, but about one magnetic run in fifty ended in another state."}, "caution": "Some of these results are doubtful; see the notes after them.", "values": {"magnetic_order": "none", "kind_of_order_is_decided_in_this_method": true, "net_moment_μB_per_formula_unit": 0.0}, "structure": {"cell": {"a": 4.909, "c": 12.487}, "sites": [["Nb", "6c", 0, 0, 0.3719], ["V", "9d", 0.5, 0, 0.5], ["Ni", "3a", 0, 0, 0]], "relaxed_in": "r²SCAN", "starting_structure": "a calculated one from the Alexandria database"}, "ground_state": {"method": "r²SCAN", "program": "dft", "energy_above_hull_meV_per_atom": 42}, "notes_on_the_results": {"notes": ["Another structure of this formula, one built by analogy with a form of Nb₂Mn₃Ni, in space group P6_3/mmc, lies 20 meV per atom below the crystal.", "No lower state came from starting with parallel or opposed spins."]}}